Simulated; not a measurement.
{"formula": "Ti5Ge3", "space_group": "P6_3/mcm", "property": "relaxed structure and ground state", "method": {"name": "r²SCAN+D4", "program": "dft", "in_general": "The crystal is relaxed with density functional theory in a plane-wave PAW code, using r²SCAN+D4, with spin. That is r²SCAN, a meta-GGA functional, with the D4 correction for dispersion forces. DFT starts from a learned potential's guess (PET-MAD or PET-OMat) where that lies near the starting structure, and from the starting structure too where the guess goes far. A few collinear magnetic orders are tried wherever a moment survives, and the relaxation keeps the starting symmetry unless such an order lowers it. All this is at 0 K, for perfectly ordered crystals, without zero-point energy, spin–orbit coupling or a Hubbard U. D4 adds an attraction between pairs of atoms, whose strength goes by their elements, their numbers of neighbours and their estimated charges, and a term for triples. For many elements the pairs' strength can change abruptly with the number of neighbours, which put steps of up to 40 meV per atom in the energies of their measured crystals as we scaled the cells. Such steps turned up with Be, Na, Mg, K, Ca, Cr, Mn, Fe, Co, Ni, Rb, Sr, Tc, Ru, Pd, In, Sn, Cs, Ba, Eu, Re, Os, Tl and Pb, though seldom with some of them. Smaller ones, of up to about 7 meV per atom, also turned up with some of the other elements, most often Mo and W."}, "values": {"volume_Å3_per_atom": 15.92, "density_g_per_cm3": 5.96, "formation_energy_eV_per_atom": -0.766, "band_gap_eV": 0.0, "magnetic_order": "none"}, "structure": {"cell": {"a": 7.534, "c": 5.18}, "sites": [["Ti", "4d", "1/3", "2/3", 0], ["Ti", "6g", 0.2506, 0, 0.25], ["Ge", "6g", 0.6107, 0, 0.25]], "relaxed_in": "r²SCAN+D4", "starting_structure": "a measured one from the Crystallography Open Database", "before_relaxation": {"space_group": "P6_3/mcm", "cell": {"a": 7.537, "c": 5.223}, "sites": [["Ti", "4d", "1/3", "2/3", 0], ["Ti", "6g", 0.23, 0, 0.25], ["Ge", "6g", 0.6, 0, 0.25]]}}, "measured": ["Measured at an unlisted temperature: a = 7.537 Å and c = 5.223 Å (Journal of Metals 3, 772, 1951; COD 1539020). The relaxed volume is 0.9% smaller. In the measured cell, the relaxed fractional coordinates put every atom within 0.16 Å of its measured place."], "notes_on_the_results": {"notes": ["Relaxed Ti₅Ge₃: space group P6_3/mcm, 16 atoms in the primitive cell, 15.92 Å³ per atom, 5.96 g/cm³", "Neighbours: Ti1 has 8 Ti (2 at 2.59 and 6 at 3.15 Å) and 6 Ge at 2.67 Å. Ti2 has 5 Ge (2 at 2.58, 1 at 2.71 and 2 at 2.79 Å) and 10 Ti (4 at 3.15, 4 at 3.21 and 2 at 3.27 Å). Ge has 9 Ti at 2.58 to 2.79 Å and 2 Ge at 3.08 Å.", "Formation energy: −0.766 eV per atom, from ω-Ti (space group P6/mmm; r²SCAN+D4 puts this form 18 meV per atom lower than hcp Ti) and Ge (space group Fd-3m).", "Magnetism: no moments. No lower state came from starting with parallel or opposed spins.", "Band gap (r²SCAN+D4): none, so it is a metal. The density of states at the Fermi level, averaged over about 0.1 eV, is 0.55 per eV per atom."]}, "run_times": {"this_calculation": ["r²SCAN+D4 single point, 10 runs (16 atoms): from 11 s (175 k-points, light settings) to 66 s (175 k-points, spin-polarised, light settings) on 4 vCPUs, summing to 4.6 min.", "r²SCAN+D4 single point, 3 runs (spin-polarised, light settings): from 15 s (16 atoms, 175 k-points) to 47 s (32 atoms, 100 k-points) on 16 vCPUs, summing to 91 s.", "r²SCAN+D4 relaxation (16 atoms, 175 k-points, 5 steps): 16 s on 16 vCPUs (Intel Xeon).", "r²SCAN+D4 single point with band energies (16 atoms, 216 k-points, bands at 104 k-points): 9 s on 16 vCPUs (AMD EPYC).", "Together these used 49 vCPU-minutes."]}}